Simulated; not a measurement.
{"formula": "Ba2ZnSe3", "space_group": "Pnma", "property": "orbital make-up of the electronic states", "method": {"name": "r²SCAN+rVV10, with Löwdin's projections of the states", "program": "our DFT code", "known_error": "In our tests on 61 crystals, our DFT code and VASP agreed within 0.05 eV on a centre and 1 point on a share nine times in ten, but another choice of orbitals often changes a share by 10 to 60% of itself, and typically moves a centre by 0.1 eV, or by 0.3 for an early metal's d and 0.7 for a metal's p."}, "notes": ["Our DFT code projects the states on free atoms' orbitals, made orthogonal by Löwdin's method, and our own script averages over energy, so counts and shares are approximate.", "A shell's centre is the mean energy of the middle 80% of its filled states, over all its element's atoms, and its marks are the means around their 10% and 90% points. Its count includes its share of the bonds, so a formally empty shell has one too.", "In our tests against measurement (in arXiv:1505.05245 and arXiv:2007.11150), r²SCAN put the d states of Zn and Cd 1.6 to 3.2 eV too high.", "Energies are from the valence-band top, and states are counted down to −17 eV. A shell may have gaps between its marks, so its centre is a mean and needn't be a level. Weight in a distant band can pull a mark far out, and the centre too.", "The shares of the highest filled and the lowest empty state are means over any states that are degenerate with them. Those within 0.3 eV can differ, since a flatter band nearby can outweigh that state.", "The empty d shell of Ba is projected on for the shares, and not for the counts.", "The d shell of Ba is wide enough to take in part of the neighbours' states, so its weight in the filled states can be too high.", "These states are calculated without spin–orbit coupling, which would split Ba 5p and Se 4p.", "The remaining notes are on the crystal's structure and ground state.", "The gap in r²SCAN+rVV10 is typically 20 to 30% too narrow, by our tests."], "caution": "Some of these results are doubtful; see the notes after them.", "structure": {"cell": {"a": 9.105, "b": 4.402, "c": 17.648}, "sites": [["Ba", "4c", 0.0816, 0.25, 0.2121], ["Ba", "4c", 0.2505, 0.25, 0.9562], ["Zn", "4c", 0.1372, 0.25, 0.6355], ["Se", "4c", 0.1823, 0.25, 0.7731], ["Se", "4c", 0.375, 0.25, 0.5708], ["Se", "4c", 0.4934, 0.25, 0.1017]], "relaxed_in": "r²SCAN+rVV10", "starting_structure": "a calculated one from the Materials Project"}, "values": {"filled_shells": {"Ba 5p": {"electrons_per_atom": 6.0, "centre_eV": -12.22, "lower_mark_eV": -13.0, "upper_mark_eV": -11.1}, "Zn 3d": {"electrons_per_atom": 10.0, "centre_eV": -6.31, "lower_mark_eV": -6.4, "upper_mark_eV": -6.2}, "Se 4p": {"electrons_per_atom": 5.4, "centre_eV": -1.47, "lower_mark_eV": -3.5, "upper_mark_eV": -0.5}}, "shares_within_0.3_eV_of_the_valence_band_top_percent": {"Se 4p": 91, "Ba 5d": 4, "Zn 3d": 2, "the rest": 3}, "shares_within_0.3_eV_of_the_conduction_band_bottom_percent": {"Ba 5d": 51, "Se 4p": 9, "the rest": 40}, "shares_of_the_highest_filled_state_percent": {"Se 4p": 94, "Zn 3d": 2, "Ba 5d": 2, "the rest": 3}, "shares_of_the_lowest_empty_state_percent": {"Ba 5d": 69, "Se 4p": 6, "the rest": 25}}, "ground_state": {"method": "r²SCAN+rVV10", "program": "our DFT code", "energy_above_hull_meV_per_atom": 0, "magnetic_order": "none"}, "notes_on_the_results": {"notes": ["The highest energy at which Ba 5p holds most of the states is −11.81 eV, with no empty range between that and the next filled states.", "The rest of the states lies in shells that aren't named, such as most elements' outer s, or in no orbital, as between the atoms. At the conduction-band bottom it is so large that the named shells are a poor description. Most metals' empty p shells aren't projected on, so their neighbours' counts and shares take in part of that weight."]}, "run_times": {"this_property": ["Our DFT code, r²SCAN+rVV10 single point with density of states, 2 runs (24 atoms, 54 k-points, 312-point k-mesh for the density of states): 96 s to 1.8 min each on 16 vCPUs (AMD EPYC).", "Of these, the runs added for the analysis of the shells (methods run: r²SCAN+rVV10) used 26 vCPU-minutes.", "Of these, the runs added for the analysis of the band edges (methods run: r²SCAN+rVV10) used 28 vCPU-minutes.", "A calculation may also rest on runs that weren't added for it."]}}